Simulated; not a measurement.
{"formula": "LiPdF5", "space_group": "C2/c", "property": "effective masses", "method": {"name": "r²SCAN without spin–orbit coupling or phonons, as the bare bands' conductivity masses, averaged over each edge's carriers at 300 K", "program": "The DFT code and BoltzTraP2 26.3.1"}, "notes": ["A carrier's mass is the harmonic mean over directions.", "The distance to the next band is the least at one k-point, among the states within 0.1 eV of the edge.", "Coordinates of k are in the reciprocal axes of the conventional cell."], "caution": "Some of these results are doubtful; see the notes after them.", "structure": {"cell": {"a": 7.682, "b": 7.54, "c": 7.304, "beta": 118.51}, "sites": [["Li", "4e", 0, 0.3977, 0.25], ["Pd", "4a", 0, 0, 0], ["F", "4e", 0, 0.9086, 0.25], ["F", "8f", 0.0508, 0.2404, 0.4631], ["F", "8f", 0.2227, 0.4561, 0.8452]], "relaxed_in": "r²SCAN", "starting_structure": "a calculated one from the Alexandria database"}, "values": {"electron_mass_mₑ": 1.8, "electron_masses_by_direction_mₑ": {"along c": 0.66, "normal to the bc plane": 11, "along b": 45}, "electron_density_of_states_mass_mₑ": 4.8, "effective_density_of_conduction_states_at_300_K_per_cm3": 2.7e+20, "conduction_bottom_at": "zone-boundary point k = (0, 1, 0)", "distance_to_the_next_conduction_band_eV": 1.75, "hole_mass_mₑ": 7.1, "hole_masses_by_direction_mₑ": {"at 11° from the normal to the bc plane": 5.2, "along b": 5.3, "at 11° from c": 23}, "hole_density_of_states_mass_mₑ": 6.9, "effective_density_of_valence_states_at_300_K_per_cm3": 4.6e+20, "valence_top_at": "zone-boundary point k = (0, 1, 0)", "distance_to_the_next_valence_band_eV": 0.0}, "ground_state": {"method": "r²SCAN", "program": "dft", "energy_above_hull_meV_per_atom": 47, "magnetic_order": "none"}, "notes_on_the_results": {"notes": ["The gap of these bands, 0.77 eV, is well under HSE06's with spin–orbit coupling, 2.43, so their edges may be other states than the real ones, or have other shapes.", "The remaining notes are on the crystal's structure and ground state.", "In our tests on compounds of Rh, Ir, Pd, Pt or Au with oxygen or a halogen, so narrow a gap in r²SCAN was typically 45 to 65% narrower than HSE06's, which may itself be too wide."], "on_the_method": {"known_error": "We have no test on bands as narrow as its holes', whose masses depend strongly on the functional, and whose real carriers often hop as small polarons."}}, "run_times": {"this_property": ["r²SCAN single point with band energies, 5 runs (14 atoms, 128 k-points): from 9 s (bands at 320 k-points) to 16 s (bands at 289 k-points) on 16 vCPUs, summing to 59 s.", "BoltzTraP2, band interpolation and Boltzmann transport (14 atoms, 5 bands, 605 irreducible k-points): 12 s on 4 vCPUs (Intel Xeon).", "Together these used 17 vCPU-minutes."]}}